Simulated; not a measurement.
{"formula": "CsRbHg2F8", "space_group": "I-4", "property": "band gap", "method": {"name": "HSE06, without phonons or spin–orbit coupling, but for the values that name the coupling", "program": "dft", "known_error": "We have no test on such magnets, and in our tests on 44 magnetic insulators of 3d metals HSE06 missed the measured gap by 0.7 eV on average."}, "notes": ["Whether the gap is direct is judged in the zone of the magnetic cell, which is twice as large as the crystal's primitive cell and folds its bands.", "That is with the moments along c, and is only an estimate, since a magnet's band edges may be other states in the two methods.", "The remaining notes are on the crystal's structure and ground state.", "r²SCAN can choose the wrong magnetic order, or give one to a crystal that really has none."], "structure": {"cell": {"a": 6.507, "c": 10.178}, "sites": [["Cs", "2a", 0, 0, 0], ["Rb", "2c", 0, 0.5, 0.25], ["Hg", "2b", 0, 0, 0.5], ["Hg", "2d", 0, 0.5, 0.75], ["F", "8g", 0.0616, 0.3088, 0.5002], ["F", "8g", 0.1127, 0.7952, 0.747]], "relaxed_in": "r²SCAN", "starting_structure": "a calculated one from the Alexandria database"}, "values": {"band_gap_eV": 2.11, "gap_type": "indirect", "least_direct_gap_eV": 2.15, "band_gap_with_spin_orbit_eV": 2.08, "sizes_of_the_largest_moments_within_atomic_spheres_μB": {"Hg": 0.35, "F": 0.17}}, "ground_state": {"method": "r²SCAN", "program": "dft", "energy_above_hull_meV_per_atom": 8, "band_gap_eV": 0.82, "band_gap_with_spin_orbit_eV": 0.79, "magnetic_order": "antiferromagnetic"}, "notes_on_the_results": {"notes": ["The gap with spin–orbit coupling is HSE06's, less the 0.03 eV that the coupling takes from the gap in r²SCAN on this structure."]}, "run_times": {"this_property": ["HSE06 single point with band energies (24 atoms, 18 k-points, bands at 6 k-points, spin-polarised): 99 s on 16 vCPUs (Intel Xeon)."]}}